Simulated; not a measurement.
{"film": "amorphous In–Ga–Zn oxide (In:Ga:Zn = 1:1:4)", "defect": "one added H", "method": "Plane-wave PAW DFT in VASP 6.6.1, with the potentials In_d, Ga_d_GW, Zn, O and H, at 450 eV, in a periodic amorphous cell of about 72 metal atoms, made self-consistent at the one k-point (¼, ¼, ¼). Each run begins with a rough one in PBEsol, which in a charged cell gives a BRMIX warning, as it starts from neutral atoms. Every run is a single point at a structure that r²SCAN relaxed in our DFT code, in a cell that a learned potential had quenched. A defect's structure is a minimum from a search about one site. It needn't be the lowest there, nor its charge the stable one. The cell has one defect for about 100 O, and a uniform background cancels any charge. Its O are matched to the perfect film's by the least movement, which also names any vacant site, and a distance from the defect is from the nearest of that site and its H. r²SCAN and LAK are meta-GGAs, and HSE06 is a screened hybrid. A shift is a core electron's binding energy, as XPS sees it, less its element's mean in the perfect cell. An initial-state shift has no hole, and is that of the depth of r²SCAN's 1s level, for the metals too. A shift with the hole comes from the cost in total energy of taking an electron from one atom's O 1s, In 3d, Ga 2p or Zn 2p shell and out of the cell, while the valence electrons relax, without spin, and the atoms and the other core electrons are held. That cost less the 1s level's depth is set against its mean over eight O, or two atoms of that metal, drawn at random from the perfect cell, and the difference is added to the initial-state shift. A defect's cell is aligned with the perfect one on the levels of the half of the atoms that lie furthest from the defect. The atoms described are any hydroxyl's O, the nearest metal to any H on metal and, where electrons are trapped, the nearby metal or pair of metals whose spheres gain most s electrons in r²SCAN. Beside an H, those must also match the metals that hold the electrons in our DFT code. If that leaves no O or no metal, the most changed one is added, which is that within 4 Å whose 1s level the defect moves most, up or down. In, Ga and Zn count as bonded to O within 2.65, 2.35 and 2.5 Å, and to H within 2.45, 2.2 and 2.25, and H to O within 1.3.", "film's_making": "The film is modelled by 6 cubic, periodic and stoichiometric cells of 156 atoms, with no surface and no hydrogen of their own. A learned potential cooled each from a melt, at 10 K/ps from 1,900 to 700 K, at no pressure. 2 more of this film's cells were dropped for beginning to crystallise. r²SCAN relaxed the cells to zero pressure, though a cube keeps a shear stress of about 1 GPa, and aged them: it put a vacancy (neutral, and +2) or a proton at each O, or a hydride beside each metal atom, relaxed, undid that and relaxed again, and kept any form that was over 0.04 eV lower with no O–O or metal–metal bond. A wider search can still find lower ones. A sputtered or ALD film isn't made so, and its structure may differ.", "known_errors": "An initial-state shift can have the wrong sign beside a defect: in our first 450 or so defects, r²SCAN's hole added 0.4 to 1.0 eV at a hydroxyl, and took 0.3 to 1.0 eV from a metal with trapped electrons, 0.2 ± 0.1 from a hydride's metal and 0.1 ± 0.2 from an O beside a vacancy. Beside a charged defect that was alone, with no free carriers, the shifts would be roughly 0.2 eV higher for each positive charge and lower for each negative one, which can be 100% of them, and that isn't added. The few drawn atoms leave the zero of the shifts with a hole unsure by about 0.04 eV, or 8% of a shift of 0.5 eV. In five defects' cells, a cutoff of 600 eV or four k-points moved r²SCAN's shifts by at most 0.01 eV, or 2% of their mean size. Between gases, such shifts were within about 5% of those of PySCF with all electrons, though each metal had only two or three gases. No larger cell was tried, and no second code has repeated a film.", "lab_check": "Against hydroxyls' measured O 1s shifts in eight crystalline hydroxides and oxyhydroxides, r²SCAN's were 14% (0.16 eV) off on average, mostly too small, which passes our bar of 25%. LAK's and HSE06's were 12% off. In amorphous InGaZnO₄, ZnGa₂O₄ and ZnAl₂O₄, seven separations of O 1s from a metal's line, less the same in that metal's own oxide, were 92% (0.23 eV) off in r²SCAN, which misses that bar, though the sources themselves scatter by 0.1 to 0.3 eV. The shifts of metal–metal bonds in GaSe and InSe had the right sign and were 33% too small, but are too few for a test. No shift at a vacancy or a hydride was checked.", "series": "XPS shifts: added H atoms in amorphous In–Ga–Zn oxide (In:Ga:Zn = 1:1:4)", "cell": {"name": "cell 2, site 110", "atoms_with_no_defect": "In12 Ga12 Zn48 O84", "side_Å": 12.43, "film's_density_g/cm³": 5.7}, "charge": "−1", "hydrogen_is": "a hydroxyl", "atoms_within_4_Å_of_the_defect_or_described_below,_by_their_numbers_in_this_cell,_xyz_in_Å": "H 156: 0.00 0.00 0.00; O 103: -0.82 -0.55 -0.21; O 120: 1.14 0.97 0.55; In 7: -2.31 0.90 0.03; Zn 66: 0.03 -2.60 0.52; Zn 40: 2.19 1.13 -1.01; Zn 56: 1.95 -0.34 1.83; Zn 68: -1.23 -1.56 -1.90; O 143: 0.45 -1.74 2.24; O 110: 0.40 -2.57 -1.50; O 84: -1.29 2.46 -1.25; Zn 70: 0.98 2.80 1.01; Zn 34: 2.21 -1.89 -1.34; O 76: 2.94 -1.25 0.33; O 113: -2.38 0.38 2.20; O 72: 2.44 -0.27 -2.43; O 87: -1.02 -0.32 -3.40; In 4: -0.91 -0.72 3.58; Zn 44: -1.55 1.71 -3.09; O 127: 1.68 2.16 -2.72; O 118: -1.72 -3.45 0.87; Zn 39: 0.42 3.47 -1.88; In 0: -4.76 0.26 -1.14", "about_this_form": ["A wider search in r²SCAN has since found a lower form at this site and charge.", "Its H is bonded as at charge +1, and metals nearby trap the two further electrons. Except in Ga-rich films with no In, such forms nearly always lie over their site's form at +1 in HSE06, even with the Fermi level at the conduction edge.", "The film doesn't go back once this defect is undone, so its changes include a lasting rearrangement."], "atoms": [{"line": "O 1s of atom 103", "is": "a hydroxyl's O", "neighbours_(and_how_many_O_each_metal_has)": "Zn at 2.02 Å (4 O), In at 2.10 Å (4 O), Zn at 2.34 Å (5 O); H at 1.009 Å", "from_the_defect_Å": 1.01, "in_the_perfect_film": "Zn at 2.03 Å (4 O), Zn at 2.03 Å (4 O), In at 2.10 Å (5 O), In at 2.18 Å (6 O)", "moved_from_there_Å": 2.0, "initial-state_shift_in_r²SCAN_eV": -0.14, "of_which_the_change_from_the_perfect_film_eV": -0.28, "shift_with_the_hole_eV": {"r²SCAN": 0.28, "LAK": 0.37, "HSE06": 0.27}}, {"line": "In 3d of atom 0", "is": "a metal with a share of the trapped electrons", "neighbours": "O at 2.14, 2.15, 2.30 and 2.46 Å; nearest metal In at 2.79 Å", "from_the_defect_Å": 4.9, "in_the_perfect_film": "O at 2.18, 2.18, 2.18, 2.19, 2.37 and 2.38 Å; nearest metal Zn at 3.08 Å", "moved_from_there_Å": 0.77, "s_electrons_gained_in_r²SCAN": 0.17, "initial-state_shift_in_r²SCAN_eV": 0.33, "of_which_the_change_from_the_perfect_film_eV": -0.06, "shift_with_the_hole_eV": {"r²SCAN": -0.14, "LAK": -0.13, "HSE06": -0.17}}, {"line": "In 3d of atom 7", "is": "a metal with a share of the trapped electrons", "neighbours": "O at 2.10, 2.18, 2.23 and 2.26 Å; nearest metal In at 2.79 Å", "from_the_defect_Å": 2.48, "in_the_perfect_film": "O at 2.07, 2.10, 2.15, 2.21 and 2.21 Å; nearest metal Zn at 3.04 Å", "moved_from_there_Å": 1.04, "s_electrons_gained_in_r²SCAN": 0.09, "initial-state_shift_in_r²SCAN_eV": 0.13, "of_which_the_change_from_the_perfect_film_eV": 0.01, "shift_with_the_hole_eV": {"r²SCAN": -0.32, "LAK": -0.35, "HSE06": -0.35}}], "other_atoms_within_4_Å": {"columns": "the atom (and its neighbours), its distance from the defect in Å, its initial-state shift in r²SCAN, and the change in that from the perfect film, in eV", "rows": ["O 120 (Zn3, was InZn3) 1.59 -0.52 -0.96", "Zn 66 (5 O, was 4 O) 2.65 -0.28 -0.27", "Zn 40 (4 O) 2.66 -0.09 -0.40", "Zn 56 (5 O, was 4 O) 2.70 -0.48 -0.40", "Zn 68 (4 O) 2.76 -0.20 -0.47", "O 143 (InZn3) 2.87 -0.31 -0.18", "O 110 (Zn4) 3.01 -0.30 -0.56", "O 84 (InZn3) 3.05 -0.01 0.05", "Zn 70 (4 O) 3.13 -0.05 -0.27", "Zn 34 (4 O) 3.20 -0.43 -0.15", "O 76 (Zn4, was Zn3) 3.21 -0.58 -0.07", "O 113 (In3Zn) 3.26 -0.42 -0.12", "O 72 (InZn3) 3.45 -0.17 -0.02", "O 87 (InZn3) 3.57 0.36 -0.10", "In 4 (6 O) 3.76 0.18 0.18", "Zn 44 (4 O) 3.86 0.68 0.15", "O 127 (InGaZn2) 3.86 0.12 0.04", "O 118 (GaZn3) 3.95 -0.25 -0.24", "Zn 39 (4 O) 3.97 -0.09 0.30"]}, "initial-state_shifts_in_r²SCAN_of_the_cell's_83_O_other_than_a_hydroxyl's": {"mean_change_from_the_perfect_film_of_the_10_within_4_Å_eV": -0.21, "greatest_eV": {"here": 1.28, "at_the_same_sites_in_the_perfect_film": 1.3}, "number_over_+0.8_eV": {"here": 3, "at_the_same_sites_in_the_perfect_film": 3}}, "rough_addition_to_the_shifts_beside_the_defect_if_it_were_alone,_with_no_background_or_free_carriers,_as_a_point_charge_in_the_film's_calculated_static_permittivity_eV": -0.22, "mean_seconds_for_one_hole_on_16_vCPUs,_with_the_last_two_starting_from_r²SCAN's_orbitals": {"the start in PBEsol": 249, "r²SCAN": 397, "LAK": 454, "HSE06": 2909}, "run_times": ["r²SCAN ground state, with core levels and field gradients, in VASP, 2 runs (156 to 157 atoms): 633 to 761 s each on 16 vCPUs (AMD EPYC).", "single points with a core hole in r²SCAN, then LAK, then HSE06, in VASP, 3 runs (157 atoms): 3,856 to 4,317 s each on 16 vCPUs (AMD EPYC, Intel Xeon).", "LAK ground state, with core levels and field gradients, in VASP (157 atoms): 606 s on 16 vCPUs (AMD EPYC).", "HSE06 ground state, with core levels and field gradients, in VASP (157 atoms): 2,949 s on 16 vCPUs (Intel Xeon)."]}